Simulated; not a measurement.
{"formula": "HfSiO4", "space_group": "I4_1/amd", "property": "point defect", "of": {"defect": "interstitial C"}, "method": {"name": "DD-RSH-CAM supercell at one k-point, with the atoms relaxed from where r²SCAN left them after a search in PBEsol, and corrected for its size, with r²SCAN's changes of energy in a larger supercell of 252 atoms", "program": "VASP 6.6.1, with our DFT code for the band gap and the permittivities, and pydefect 0.10.1 for the correction", "known_error": "This sort of defect wasn't checked systematically, but donors' levels deeper than 0.1 eV were 0.4 eV from measured ones on average, and anion vacancies' 0.2 eV; those tests had no larger supercell and no relaxation in the hybrid. This method failed a later check on impurities of many sorts, though it would have passed without the cases in Ge. It missed 6 of 24 measured levels, and we allowed at most a fifth. With each missed one put at a band edge, it was off by 19% of the gap on average, and a guess of mid-gap by 28%. That leaves out 82 more, which it hadn't settled or hadn't been run for. Of the 17 in hosts other than Ge it missed 3, and was off by 14%, against that guess's 25%."}, "notes": ["Each charge's spin was chosen at a k-point that splits degenerate levels, and in PBEsol unless another came close there, so a higher one may be the true one. Only its likeliest places were calculated, so a lower one may have been missed. Only the nearest neighbours are listed, so longer bonds may be left out.", "The remaining notes are on the crystal's structure and ground state.", "The gap in r²SCAN is typically 20 to 30% too narrow, by our tests."], "values": {"host_band_gap_eV": 8.92, "stable_charges": [4, 2, 0, -1, -2], "further_charges_may_be_stable": true, "transition_levels": [{"charges": "+4/+2", "above_valence_band_eV": 3.54, "below_conduction_band_eV": 5.38}, {"charges": "+2/0", "above_valence_band_eV": 4.29, "below_conduction_band_eV": 4.63}, {"charges": "0/-1", "above_valence_band_eV": 5.47, "below_conduction_band_eV": 3.44}, {"charges": "-1/-2", "above_valence_band_eV": 5.81, "below_conduction_band_eV": 3.1}]}, "structure": {"origin_choice": 2, "cell": {"a": 6.582, "c": 5.971}, "sites": [["Hf", "4a", 0, 0.75, 0.125], ["Si", "4b", 0, 0.25, 0.375], ["O", "16h", 0, 0.0654, 0.1949]], "relaxed_in": "r²SCAN", "starting_structure": "a measured one from the Crystallography Open Database"}, "ground_state": {"method": "r²SCAN", "program": "our DFT code", "energy_above_hull_meV_per_atom": 0, "magnetic_order": "none"}, "notes_on_the_results": {"notes": ["Charges from +4 to −2 were calculated, in a supercell of 96 atoms whose images lie 11.1 Å apart. There, at one mean-value k-point, away from Γ, VASP relaxed 35 defect structures with PBEsol, and then, with r²SCAN, the best at each charge that the defect held. A relaxation stops, often at its first step in the second functional, once it is predicted to gain under 4 meV more in the first or 8 meV in the second, and that gain is counted. One that runs out of steps may have up to 50 meV left. The size correction (after Kumagai and Oba) uses a static permittivity of 11.6.", "VASP then relaxed the perfect cell and seven of the defect's structures in DD-RSH-CAM, on the same lattice. The perfect cell's atoms moved by up to 0.01 Å, which gained 0.12 eV, and the defect's structures were given the same moves beforehand. The valence-band top is the perfect cell's highest level, moved by r²SCAN's step from its k-point to the true top. The gap of 8.92 eV is DD-RSH-CAM's by our DFT code on r²SCAN's structure, less the 0.03 eV by which relaxing narrowed it at the cell's k-point. These values leave out spin–orbit coupling, which hardly changes the ground state's gap. DD-RSH-CAM's share of exact exchange falls from 100% at short range to 27% at long range, which is the inverse of the crystal's electronic permittivity, and is half way between at 0.3 Å. Where a band edge is made of d levels whose shell isn't full, DD-RSH-CAM's gap can be far too wide: by 1 to 3 eV in the monoxides from MnO to NiO (Liu et al., 2020, J. Phys.: Condens. Matter 32, 015502). In our tests it is 0.7 eV too wide in TiO₂, whose shell is empty, and in LiCoO₂, whose cobalt has no moment, it is 6.5 eV where HSE06 gives 4.2.", "With r²SCAN, VASP also relaxed the states that are stable or nearly so in a larger supercell, of 252 atoms whose images lie 14.5 Å apart, and corrected them likewise. That changed their energies by +0.14 eV at +4, +0.02 eV at +3, +0.03 eV at +2, 0.00 eV at +1, −0.07 eV at 0, −0.04 eV at −1 and +0.01 eV at −2. DD-RSH-CAM wasn't run in that cell, and its energies at those charges are given the same changes.", "As the Fermi level rises through the gap, the defect's charge goes from +4 to +2, then 0, then −1, then −2. (+4/+2) lies 3.54 eV above the valence-band top and 5.38 eV below the conduction-band bottom. It takes more than one electron at once (negative U), and there the charge +3 lies 1.57 eV higher. (+2/0) lies 4.29 eV above the valence-band top and 4.63 eV below the conduction-band bottom. It takes more than one electron at once, but there the charge +1 lies 0.06 eV higher, so near that a negative U isn't shown. (0/−1) lies 5.47 eV above the valence-band top and 3.44 eV below the conduction-band bottom. (−1/−2) lies 5.81 eV above the valence-band top and 3.10 eV below the conduction-band bottom.", "Counting from the valence-band top, the study from r²SCAN's energies, in HSE06's gap of 7.2 eV, has (+4/+2) at 2.28 eV; (+2/0) at 3.06 eV; (0/−1) at 4.07 eV; (−1/−2) at 4.67 eV. That puts (+4/+2) 4.97 eV, (+2/0) 4.18 eV, (0/−1) 3.18 eV and (−1/−2) 2.57 eV below HSE06's conduction-band bottom.", "At a charge of +2, it has 2 O at 1.22 to 1.34 Å, and one O atom has moved 0.7 Å towards it. At a charge of 0, it has 1 O at 1.25 Å, and 2 O atoms have moved 0.7 Å away from it. At a charge of +4, it has 4 O at 1.37 to 1.40 Å. At a charge of −1, with one unpaired electron and 74% of the atoms' spin on one C and one O, it has 1 O at 1.38 Å, and one O atom has moved 1.0 Å away from it. At a charge of −2, it has 1 O at 1.48 Å and 1 Si at 1.75 Å, and one O atom has moved 1.0 Å away from it.", "The defect's own relaxation in DD-RSH-CAM gained 0.07 eV at +4, 0.10 eV at +3, 0.09 eV at +2, 0.04 eV at +1, 0.03 eV at 0, 0.04 eV at −1 and 0.07 eV at −2.", "The following capture's numbers are only for information, and aren't settled, since one of its two states isn't counted as stable. At a charge of +2 the defect can capture an electron from the conduction-band bottom, which frees 4.57 eV. The atoms then move, by 2.1 amu^½ Å in mass-weighted distance, and give 1.46 eV to phonons, so the emission peaks at 3.11 eV. Of that relaxation, 0.37 eV is the correction for the cell's size, mostly for the ions' polarisation beyond it. The motion and its forces are only those within the cell. By the forces that set off that motion, the phonons' mean energy is 135 meV, and so the Huang–Rhys factor is 11. That makes the band 1.04 eV wide at half its height in the cold, and 1.05 eV at 300 K. The two states' parabolas cross 1.7 eV up, which is the classical barrier to capture without light. Any error in DD-RSH-CAM's gap passes into these energies. This capture is at the level (+2/+1), 4.35 eV above the valence-band top and 4.57 eV below the conduction-band bottom. That isn't among the levels above, since the state at a charge of +1 misses being stable by 0.06 eV where it comes nearest. In that state, with one unpaired electron and 66% of the atoms' spin on one C, it has 2 O at 1.31 to 1.42 Å.", "The functionals r²SCAN, HSE06 and DD-RSH-CAM agree that this defect can turn positive (a donor level) or negative (an acceptor level), and that it is stable at a charge of +4, +2, 0, −1 and −2. A level counts here however deep it is, and needn't dope the crystal. Further charges may be stable in each. Of the levels that can be compared, (+4/+2) differs most: r²SCAN, HSE06 and DD-RSH-CAM put it 31%, 33% and 40% of the way up their gaps, and differ by 9% of the gap. These results aren't independent: each hybrid starts from r²SCAN's structures and spins and tries no other charge, and r²SCAN takes HSE06's band edges.", "Across a series of dopants between the atoms in this crystal, r²SCAN, HSE06 and DD-RSH-CAM agree on the trend of the levels that all three give as values. Among 6 dopants, 15 pairs of those levels have the same charges and lie at least 5% of the gap apart in some functional, and all three put 15 of these pairs in the same order. That leaves out any level that one of them doesn't settle, on which they may agree less. On whether a dopant can turn positive, negative, both or neither anywhere in the gap, they agree for 5 of the 5 whose stable charges all three give."]}, "run_times": {"this_property": ["Our DFT code, r²SCAN DFPT permittivity and Born charges with their ground state (12 atoms, 4×4×4 k-mesh, further k-points of its own for the field's response): 7 s on 4 vCPUs (AMD EPYC 9R45).", "Our DFT code, RPA@r²SCAN dielectric matrix at one q-point with its ground state (12 atoms, 4 k-points, 1,161 empty bands, 150 eV screening cutoff): 13 s on 16 vCPUs (AMD EPYC).", "Our DFT code, DD-RSH-CAM single point (12 atoms, 45 k-points): 21 s on 16 vCPUs (AMD EPYC).", "Our DFT code, DD-RSH-CAM's screened stand-in single point with band energies (12 atoms, 45 k-points, bands at 6 k-points): 49 s on 16 vCPUs (AMD EPYC).", "Our DFT code, r²SCAN single point (12 atoms, 4×4×4 k-mesh): 4 s on 4 vCPUs (AMD EPYC 9R45).", "Our DFT code, HSE06 single point with band energies (12 atoms, 45 k-points, bands at 6 k-points): 41 s on 16 vCPUs (AMD EPYC).", "Our DFT code, r²SCAN single point with band energies (12 atoms, 192 k-points, bands at 4 k-points): 10 s on 4 vCPUs (AMD EPYC).", "Our DFT code, r²SCAN DFPT Γ-point phonons, permittivity and Born charges with their ground state (12 atoms, 4×4×4 k-mesh, further k-points of its own for the field's response): 31 s on 4 vCPUs (AMD EPYC 9R45).", "pydefect, finite-size charge corrections, 48 runs: 2 to 3 s each on 4 vCPUs, summing to 1.7 min.", "Its runs, timed or not, include those on the perfect crystal, and the semilocal search for the defect's structures."]}}